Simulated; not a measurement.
{"defect": "a vacancy of Ga", "place": "0.8 Å into the GaN from interface 1, GaN(1-100) under SiO₂", "stack": "SiO₂ on GaN(1-100)", "series": ["the Ga vacancy in a stack of SiO₂ on GaN(1-100), by its depth at interface 1, GaN(1-100) under SiO₂"], "model": "The clean cell has 269 atoms and is 12.7 × 10.4 Å in the plane. It repeats 13 Å of GaN and 12 Å of amorphous SiO₂, with no vacuum. In the plane the GaN has r²SCAN's lattice constant (a = 3.184 Å). The film is one small, fully bonded network of about 2.2 g/cm³, which stands in for the glass. Each face has seven Ga–O and seven N–Si bonds to the film. The cell is one of 48 networks that were annealed by switching bonds under a model of springs, with four H atoms on chosen sorts of site. The learned potential PET-MAD relaxed the lowest, and r²SCAN chose among eight for a low energy, a clean gap, a small field in the channel and a usual density. The cell was aged until 47 anneals and pushes with PET-MAD proposed nothing that r²SCAN put 0.01 eV lower. r²SCAN then relaxed its atoms and its period. A real interface has many local structures, and this is only one.", "method": "Plane-wave PAW DFT in our DFT code, with waves that fade out about a cutoff of 510 eV and end at 561, the one k-point (¼, ¼, ¼) and 0.01 eV of Gaussian smearing. The meta-GGA r²SCAN and the screened hybrid HSE06 each relaxed all the atoms, at a fixed lattice. The learned potential PET-MAD, which knows no charge, relaxed 82 starts near this site and proposed 30 forms. Rough neutral single points, and then the relaxed states' orbitals, suggested which charges could be stable with the Fermi level between about -0.9 and 4.8 eV on HSE06's scale below. No charge past ±4 was tried, nor past ±2 in a cell that differs from the clean one only by an O atom or an added H. r²SCAN relaxed the likeliest forms, and some that were built by rule, with the charge +4, +3, +2, +1, 0, −1, −2 or −3. In each charge that it held, it also relaxed any new form among the lowest two that another learned potential found from those forms and 32 or more distortions. That search had two rounds, whose starts and forms are counted together, repeats included. The second had more and other distortions, and handed up to twice as many forms to r²SCAN. HSE06 relaxed the lowest of them and further starts, with the charge +3, +2, +1, 0, −1, −2 or −3. Each charge's lowest state was then solved again, in every functional, with a free spin and a search for lower electronic states. A charge counts only if it stays at the defect. Its periodic images are removed by this study's own solution of Komsa and Pasquarello's model, with a Gaussian charge and a fitted dipole between layers of calculated permittivity, lined up at the far atoms. As a check, HSE06 relaxed each state again in a cell of twice the area, without that search. A layer's band edges are calculated apart, in the same functional on a k-mesh, and lined up by the potential at its inner atoms. They are the bulk material's, and lack a thin layer's confinement, though a monolayer's are those of the lone sheet. A crystal's have r²SCAN's shift from spin–orbit coupling, which nothing else has, and a glass's lie in the tails of its bands. No energy has vibrations or temperature.", "known_errors": "Against 10 measured levels of dangling bonds at Si and SiC under SiO₂, HSE06 was 0.58 eV off on average (28% of the gap). That failed our check, as it did no better between like cases than predicting no change. On Si its +1/0 levels were on average 0.31 eV too low (28%), and its 0/−1 levels 0.13 eV too high (12%). On SiC those of a C adatom over a second-layer C, which may not be the measured centre, were 2.01 eV too high (62%). On the hollow site, which was tried afterwards, its +1/0 level was 0.43 eV too low (13%), and its 0/−1 level 0.92 eV too high (28%). Against 46 measured levels of main-group defects in bulk crystals, placed in the middle of such stacks' channels, HSE06 gave a value for 43, and was 0.13 eV off on average (7% of the gap). That missed our marks, but beat predicting no change between like cases. Against 24 measured levels of transition metals placed likewise, HSE06 was 0.18 eV off on average (13% of the gap). That passed our check. Against 9 measured levels in insulators, which are less surely assigned, HSE06 gave a value for 7, and was 0.54 eV off on average (8% of the insulator's calculated gap), mostly too low. That missed our marks, but beat predicting no change between like cases. Against 36 measured valence offsets at insulators, HSE06 was 0.73 eV off on average (36% of their size), mostly too low. That missed our marks, but beat predicting no change between like cases. HSE06's isotropic hyperfine couplings were a median of 22% from 9 measured ones. That missed our marks, but beat predicting no change between like cases. A 4×4 k-mesh moved r²SCAN's formation energies of seven defects by up to 0.03 eV (about 1%) in a stack on Si that is 12 Å wide, and a Si vacancy's by 0.18 eV (about 5%) in one of 11 Å. The search for forms had one round unless the method says two, and it can miss a lower one, above all in a glass. After one round, a harder search put some charge over 0.1 eV lower in r²SCAN in 18 of 70 random defects, by 0.55 eV on average (19% of those formation energies) and up to 1.3. After two, a third round did so in 8 of 50 others, by 0.47 eV on average (23% of those formation energies) and up to 1.0. A state with fewer than two unpaired electrons had our DFT code's light search for lower electronic states, and its standard one lowered none of 180 such states. In 139 defects, VASP's r²SCAN levels on the same structures differed by 0.02 eV on average (0.8% of the first layer's HSE06 gap).", "notes": ["In HSE06's charge +3 a neighbouring N has moved into the vacant site and left its own, which makes another defect. So a level between such a charge and another joins two different defects.", "In HSE06 these atoms have left their sites in the clean stack, by up to 3.4 Å: in charge +3 and −1, O260; in charge +2, +1 and 0, N135 and O260. The energies and levels of such a charge include that rearrangement.", "A cell of twice the area moves HSE06's energy of charge −2 by -0.18 eV and −3 by -0.30 eV, so the values aren't converged to better than that.", "In HSE06's charge +3, +2, +1 and 0 the atoms that have moved or rebonded reach nearly or right across the cell, so that form may need its own periodic images. ", "At a level outside the gap of GaN, one of the two charges would in time give its carrier to those bands. It stays at the defect here, since this thin cell's gap is wider or its own atoms hold it."], "conventions": "Edges, levels and orbitals count from each functional's own valence edge of GaN, where that layer comes nearest to the defect. A formation energy has the Fermi level there, and exchanges atoms with α-Ga. A solid element has its r²SCAN structure, a dense k-mesh, and no spin unless it's Cr, Mn, Fe, Co or Ni. A hybrid's energy for a metal is a doubtful zero, as the program often warned there of an unstable state, and its search lowered Co and Ni by 0.1 to 0.3 eV an atom. Atoms keep their numbers in the clean stack. The near atoms' places count from the defect's centre, with z across the layers. Each is at its periodic image nearest that, so a bond may cross the cell's edge. An IAO charge is an atom's charge in our DFT code's intrinsic atomic orbitals. A distortion includes any shift of whole layers against each other, which so small a cell can exaggerate.", "the_site_in_the_clean_stack_in_HSE06": {"atoms": [{"atom": "Ga153", "bonds_angstrom": ["O 1.785", "N 1.952", "N 1.961", "N 2.012"], "bond_angles_degrees": [101.3, 107.3, 109.8, 110.0, 111.5, 116.2], "iao_charge": 0.93}], "distances_between_its_neighbours_angstrom": [2.9, 3.01, 3.11, 3.2, 3.28, 3.37]}, "band_edges_eV": {"HSE06": {"GaN": {"valence": 0.0, "conduction": 3.21}, "amorphous SiO₂": {"valence": -0.89, "conduction": 6.58}}, "HISS": {"GaN": {"valence": 0.0, "conduction": 4.06}, "amorphous SiO₂": {"valence": -1.15, "conduction": 7.39}}, "TASK": {"GaN": {"valence": 0.0, "conduction": 3.11}, "amorphous SiO₂": {"valence": -0.74, "conduction": 7.75}}, "r²SCAN": {"GaN": {"valence": 0.0, "conduction": 2.36}, "amorphous SiO₂": {"valence": -0.61, "conduction": 5.75}}, "G₀W₀ from HSE06, in the bulk crystal, on HSE06's scale, with no like correction to the defect's levels": {"known_error": "G₀W₀'s edges aren't shown to be better than the hybrids'. It has no vertex terms or vibrations, its gap of Si is 1.41 eV, or 26% over the 1.12 measured at room temperature, and a start from r²SCAN made seven crystals' gaps 6 to 15% narrower.", "GaN": {"valence": -0.8, "conduction": 3.11}}}, "lowest held charges as the Fermi level rises through the gap of GaN": {"HSE06": ["+3", "+2", "+1", "0", "−1"], "HISS": ["+3", "+2", "+1", "0", "−1", "−3"], "TASK": ["+3", "+2", "+1", "0", "−1", "−2", "−3"], "r²SCAN": ["+3", "+2", "+1", "0", "−1"]}, "charge_transition_levels": [{"charges": "+3/+2", "eV": {"HSE06": 1.01, "HISS": 1.32, "TASK": 0.69, "r²SCAN": 0.39}, "against GaN": {"in the gap": ["HSE06", "HISS", "TASK", "r²SCAN"]}, "in_HSE06": {"both_charges_can_be_the_lowest": true, "mass_weighted_distortion_angstrom_root_u": 5.4, "note": "The two charges differ in their bonds, so the distortion and any relaxation energy include that rebonding, which may have a barrier.", "from the edges of GaN, eV": {"over_valence": 1.01, "under_conduction": 2.2}, "from the edges of amorphous SiO₂, eV": {"over_valence": 1.91, "under_conduction": 5.57}, "at the fixed atoms of charge +3": {"vertical_level_eV": 3.08, "relaxation_energy_eV": 2.07}}}, {"charges": "+2/+1", "eV": {"HSE06": 1.57, "HISS": 1.91, "TASK": 1.23, "r²SCAN": 1.02}, "against GaN": {"in the gap": ["HSE06", "HISS", "TASK", "r²SCAN"]}, "in_HSE06": {"both_charges_can_be_the_lowest": true, "mass_weighted_distortion_angstrom_root_u": 8.0, "note": "The two charges differ in their bonds, so the distortion and any relaxation energy include that rebonding, which may have a barrier.", "from the edges of GaN, eV": {"over_valence": 1.57, "under_conduction": 1.64}, "from the edges of amorphous SiO₂, eV": {"over_valence": 2.46, "under_conduction": 5.01}, "at the fixed atoms of charge +1": {"vertical_level_eV": -0.04, "relaxation_energy_eV": 1.61}}}, {"charges": "+1/0", "eV": {"HSE06": 2.09, "HISS": 2.43, "TASK": 1.69, "r²SCAN": 1.5}, "against GaN": {"in the gap": ["HSE06", "HISS", "TASK", "r²SCAN"]}, "in_HSE06": {"both_charges_can_be_the_lowest": true, "mass_weighted_distortion_angstrom_root_u": 3.2, "from the edges of GaN, eV": {"over_valence": 2.09, "under_conduction": 1.12}, "from the edges of amorphous SiO₂, eV": {"over_valence": 2.98, "under_conduction": 4.49}}}, {"charges": "0/−1", "eV": {"HSE06": 2.62, "HISS": 3.03, "TASK": 1.92, "r²SCAN": 2.01}, "against GaN": {"in the gap": ["HSE06", "HISS", "TASK", "r²SCAN"]}, "in_HSE06": {"both_charges_can_be_the_lowest": true, "mass_weighted_distortion_angstrom_root_u": 21.6, "note": "The two charges differ in their bonds, so the distortion and any relaxation energy include that rebonding, which may have a barrier.", "from the edges of GaN, eV": {"over_valence": 2.62, "under_conduction": 0.59}, "from the edges of amorphous SiO₂, eV": {"over_valence": 3.52, "under_conduction": 3.96}, "at the fixed atoms of charge −1": {"vertical_level_eV": 0.93, "relaxation_energy_eV": 1.7}}}, {"charges": "−1/−2", "eV": {"HSE06": 3.36, "HISS": 3.87, "TASK": 2.5, "r²SCAN": 2.49}, "against GaN": {"over the conduction edge": ["HSE06", "r²SCAN"], "in the gap": ["HISS", "TASK"]}, "in_HSE06": {"both_charges_can_be_the_lowest": false, "note": "The two charges differ in their bonds, so the distortion and any relaxation energy include that rebonding, which may have a barrier.", "from the edges of GaN, eV": {"over_valence": 3.36, "under_conduction": -0.15}, "from the edges of amorphous SiO₂, eV": {"over_valence": 4.25, "under_conduction": 3.22}, "at the fixed atoms of charge −2": {"vertical_level_eV": 1.45, "relaxation_energy_eV": 1.9}, "eV in a cell of twice the area": 3.27}}, {"charges": "−1/−3", "eV": {"HSE06": 3.25, "HISS": 3.71, "TASK": 2.56, "r²SCAN": 2.55}, "against GaN": {"over the conduction edge": ["HSE06", "r²SCAN"], "in the gap": ["HISS", "TASK"]}, "in_HSE06": {"both_charges_can_be_the_lowest": true, "mass_weighted_distortion_angstrom_root_u": 10.6, "note": "The two charges differ in their bonds, so the distortion and any relaxation energy include that rebonding, which may have a barrier.", "from the edges of GaN, eV": {"over_valence": 3.25, "under_conduction": -0.04}, "from the edges of amorphous SiO₂, eV": {"over_valence": 4.14, "under_conduction": 3.33}, "eV in a cell of twice the area": 3.15}}, {"charges": "−2/−3", "eV": {"HSE06": 3.14, "HISS": 3.55, "TASK": 2.62, "r²SCAN": 2.61}, "against GaN": {"in the gap": ["HSE06", "HISS", "TASK"], "over the conduction edge": ["r²SCAN"]}, "in_HSE06": {"both_charges_can_be_the_lowest": false, "mass_weighted_distortion_angstrom_root_u": 7.2, "note": "The two charges differ in their bonds, so the distortion and any relaxation energy include that rebonding, which may have a barrier.", "from the edges of GaN, eV": {"over_valence": 3.14, "under_conduction": 0.07}, "from the edges of amorphous SiO₂, eV": {"over_valence": 4.03, "under_conduction": 3.44}, "at the fixed atoms of charge −2": {"vertical_level_eV": 4.38}, "at the fixed atoms of charge −3": {"vertical_level_eV": 2.44, "relaxation_energy_eV": 0.7}, "eV in a cell of twice the area": 3.02}}], "U = E(q+1) + E(q−1) − 2E(q), in eV, by q": {"+2": {"HSE06": 0.55, "HISS": 0.59, "TASK": 0.54, "r²SCAN": 0.62}, "+1": {"HSE06": 0.53, "HISS": 0.52, "TASK": 0.46, "r²SCAN": 0.48}, "0": {"HSE06": 0.53, "HISS": 0.61, "TASK": 0.23, "r²SCAN": 0.51}, "−1": {"HSE06": 0.73, "HISS": 0.84, "TASK": 0.58, "r²SCAN": 0.48}, "−2": {"HSE06": -0.22, "HISS": -0.32, "TASK": 0.12, "r²SCAN": 0.12}}, "charge_states": [{"charge": "+3", "formation_energy_eV": {"HSE06": 0.21, "HISS": -0.47, "r²SCAN": 2.11}, "in_HSE06": {"net_spin_moment_mu_B": 0, "atoms": [{"atom": "O260", "bonds_angstrom": {"Ga118": 1.885, "Ga154": 1.894, "Ga133": 1.905}, "bond_angles_degrees": [115.1, 115.9, 116.2], "iao_charge": -0.77, "iao_charge_in_the_clean_stack": -0.86}, {"atom": "N135", "bonds_angstrom": {"N130": 1.089}, "iao_charge": 0.18, "iao_charge_in_the_clean_stack": -0.88}, {"atom": "N130", "bonds_angstrom": {"N135": 1.089}, "iao_charge": 0.01, "iao_charge_in_the_clean_stack": -0.87}, {"atom": "N155", "bonds_angstrom": {"Si169": 1.81, "Ga131": 2.034, "Ga137": 2.048, "Ga149": 2.056}, "bond_angles_degrees": [83.6, 85.5, 107.9, 113.3, 113.3, 136.1], "iao_charge": -0.92, "iao_charge_in_the_clean_stack": -0.88}, {"atom": "Ga117", "bonds_angstrom": {"N98": 1.872, "N103": 1.876, "N119": 1.897}, "bond_angles_degrees": [116.4, 118.0, 119.5], "iao_charge": 0.88, "iao_charge_in_the_clean_stack": 0.84}, {"atom": "Ga118", "bonds_angstrom": {"O260": 1.885, "N104": 1.917, "N120": 1.933, "N103": 1.938}, "bond_angles_degrees": [101.5, 108.7, 109.2, 110.4, 113.0, 113.6], "iao_charge": 0.92, "iao_charge_in_the_clean_stack": 0.85}, {"atom": "Ga129", "bonds_angstrom": {"N151": 1.818, "N115": 1.827, "N146": 1.874}, "bond_angles_degrees": [117.8, 119.6, 121.2], "iao_charge": 0.9, "iao_charge_in_the_clean_stack": 0.85}, {"atom": "Ga147", "bonds_angstrom": {"O266": 1.779, "N142": 1.953, "N148": 1.964, "O227": 2.042}, "bond_angles_degrees": [88.3, 101.7, 107.2, 114.4, 118.0, 122.3], "iao_charge": 1.03, "iao_charge_in_the_clean_stack": 0.96}], "distances_across_the_defect_angstrom": {"N135–N130": 1.09, "O260–N135": 2.7, "N135–N155": 2.85, "O260–N130": 2.95, "N130–N155": 3.36, "O260–N155": 4.13}, "new_bonds_angstrom": {"Ga118–O260": 1.89, "N130–N135": 1.09, "Ga133–O260": 1.91, "Ga147–O227": 2.04, "Ga149–N155": 2.06, "Ga154–O260": 1.89, "H161–Si172": 1.58}, "broken_bonds_angstrom": {"Ga117–N130": 2.62, "Ga118–N135": 3.78, "Ga129–N130": 2.84, "N130–Ga147": 3.15, "Ga133–N135": 3.46, "N135–Ga154": 3.58, "Ga149–N151": 2.51, "Si172–O260": 4.19}, "largest_move_of_a_host_atom_angstrom": {"within 5 Å": 3.21, "beyond": 0.66}, "localised_orbitals": [{"eV": 2.54, "spin": "both", "filling": 0.0, "share_on_the_near_atoms": 0.74, "largest_shares": {"N135": 0.34, "N130": 0.29, "Ga129": 0.1}}, {"eV": 2.91, "spin": "both", "filling": 0.0, "share_on_the_near_atoms": 0.36, "largest_shares": {"N130": 0.1, "N135": 0.09, "Ga117": 0.06, "N103": 0.04}}, {"eV": 2.97, "spin": "both", "filling": 0.0, "share_on_the_near_atoms": 0.68, "largest_shares": {"N135": 0.27, "N130": 0.24, "Ga117": 0.06}}], "included_correction_for_periodic_images_eV": 1.02, "near_atoms_angstrom": {"N135": [-0.43, -0.18, 0.36], "N130": [-1.09, -0.39, -0.48], "O260": [1.77, -0.75, -1.11], "N155": [0.03, 2.63, 0.48], "Ga131": [-1.71, 2.54, -0.57], "Ga154": [3.13, -0.02, -0.01], "Ga137": [1.58, 2.59, -0.85], "Si169": [0.54, 2.28, 2.19], "O258": [-0.31, 1.17, 3.0], "N151": [-0.01, -3.23, -0.17], "Ga133": [1.59, -2.65, -1.0], "Ga118": [1.6, 0.0, -2.83], "O232": [2.89, -0.92, 1.52], "O266": [-2.82, -1.06, 1.58], "Ga117": [-1.62, 0.11, -3.0], "O221": [2.07, 1.74, 2.26], "N119": [-1.63, 1.95, -2.51], "N120": [1.55, 1.92, -2.67], "Ga129": [-1.62, -3.14, -1.01], "N103": [-0.03, -0.66, -3.65], "N148": [-3.39, 1.94, 0.4], "Ga147": [-3.93, 0.1, 0.81], "N146": [-3.19, -3.27, -0.01], "Ga149": [0.0, 4.64, 0.04], "N115": [-1.63, -3.29, -2.83], "N98": [-3.22, -0.65, -3.6], "N104": [3.19, -0.64, -3.69], "N142": [-4.86, -0.59, -0.76], "O227": [-5.64, -0.18, 1.88]}}, "higher_forms_without_the_electronic_search": {"r²SCAN": [{"eV_higher": 4.08, "net_spin_moment_mu_B": 0, "new_bonds_angstrom": {"N130–N135": 1.24, "N135–O260": 1.35, "Ga147–O227": 2.17, "Ga149–N155": 2.3}, "broken_bonds_angstrom": {"Ga118–N135": 3.56, "N130–Ga147": 3.16, "Ga133–N135": 3.83, "N135–Ga154": 4.07}}]}}, {"charge": "+2", "formation_energy_eV": {"HSE06": 1.23, "HISS": 0.84, "r²SCAN": 2.51}, "in_HSE06": {"net_spin_moment_mu_B": 1, "atoms": [{"atom": "O260", "bonds_angstrom": {"Ga118": 1.894, "Ga154": 1.898, "Ga133": 1.914}, "bond_angles_degrees": [114.7, 114.9, 115.6], "iao_charge": -0.76, "iao_charge_in_the_clean_stack": -0.86}, {"atom": "N135", "bonds_angstrom": {"N130": 1.163}, "iao_charge": 0.01, "iao_charge_in_the_clean_stack": -0.88}, {"atom": "N130", "bonds_angstrom": {"N135": 1.163, "Ga117": 2.06, "Ga129": 2.081}, "bond_angles_degrees": [113.0, 118.0, 128.0], "iao_charge": -0.18, "iao_charge_in_the_clean_stack": -0.87}, {"atom": "N155", "bonds_angstrom": {"Si169": 1.786, "Ga137": 2.019, "Ga131": 2.024, "Ga149": 2.111}, "bond_angles_degrees": [84.1, 86.8, 106.4, 114.1, 116.3, 134.6], "iao_charge": -0.92, "iao_charge_in_the_clean_stack": -0.88}, {"atom": "Ga118", "bonds_angstrom": {"O260": 1.894, "N104": 1.927, "N103": 1.932, "N120": 1.937}, "bond_angles_degrees": [102.3, 108.6, 110.1, 110.9, 111.9, 112.7], "iao_charge": 0.92, "iao_charge_in_the_clean_stack": 0.85}, {"atom": "Ga147", "bonds_angstrom": {"O266": 1.776, "N148": 1.952, "N142": 1.955, "O227": 2.076}, "bond_angles_degrees": [87.7, 99.3, 107.5, 115.0, 117.7, 123.9], "iao_charge": 1.03, "iao_charge_in_the_clean_stack": 0.96}, {"atom": "Ga133", "bonds_angstrom": {"N116": 1.9, "N151": 1.903, "O260": 1.914, "N152": 1.972}, "bond_angles_degrees": [104.6, 105.0, 107.0, 107.2, 116.7, 116.9], "iao_charge": 0.94, "iao_charge_in_the_clean_stack": 0.85}, {"atom": "Ga154", "bonds_angstrom": {"O232": 1.791, "O260": 1.898, "N156": 1.927, "N136": 1.933}, "bond_angles_degrees": [102.5, 104.5, 105.8, 106.9, 114.8, 121.0], "iao_charge": 1.03, "iao_charge_in_the_clean_stack": 0.96}], "distances_across_the_defect_angstrom": {"N135–N130": 1.16, "N135–N155": 3.02, "O260–N135": 3.04, "O260–N130": 3.16, "N130–N155": 4.03, "O260–N155": 4.12}, "new_bonds_angstrom": {"Ga118–O260": 1.89, "N130–N135": 1.16, "Ga133–O260": 1.91, "Ga147–O227": 2.08, "Ga149–N155": 2.11, "Ga154–O260": 1.9, "H161–Si172": 1.56}, "broken_bonds_angstrom": {"Ga118–N135": 3.76, "N130–Ga147": 3.2, "Ga133–N135": 3.81, "N135–Ga154": 4.2, "Si172–O260": 4.17}, "largest_move_of_a_host_atom_angstrom": {"within 5 Å": 3.17, "beyond": 0.63}, "hirshfeld_spins": {"N135": 0.53, "N130": 0.19}, "hyperfine_couplings_MHz": [{"atom": "Ga117", "isotope": "Ga-69", "isotropic": 251.8, "principal_values": [220.6, 221.2, 313.5]}, {"atom": "Ga129", "isotope": "Ga-69", "isotropic": 247.3, "principal_values": [219.2, 220.2, 302.5]}, {"atom": "N135", "isotope": "N-14", "isotropic": 17.4, "principal_values": [-17.3, -12.7, 82.3]}, {"atom": "Ga131", "isotope": "Ga-69", "isotropic": 20.4, "principal_values": [13.9, 14.1, 33.2]}], "localised_orbitals": [{"eV": -0.09, "spin": "up", "filling": 1.0, "share_on_the_near_atoms": 0.83, "largest_shares": {"N135": 0.39, "N130": 0.26}}, {"eV": 2.61, "spin": "down", "filling": 0.0, "share_on_the_near_atoms": 0.85, "largest_shares": {"N135": 0.42, "N130": 0.17, "Ga117": 0.07, "Ga129": 0.07}}, {"eV": 2.95, "spin": "up", "filling": 0.0, "share_on_the_near_atoms": 0.88, "largest_shares": {"N135": 0.44, "N130": 0.36}}, {"eV": 3.24, "spin": "down", "filling": 0.0, "share_on_the_near_atoms": 0.85, "largest_shares": {"N135": 0.44, "N130": 0.33}}], "included_correction_for_periodic_images_eV": 0.48, "near_atoms_angstrom": {"N135": [-1.08, -0.05, -0.16], "N130": [-1.43, -0.75, -1.02], "O260": [1.73, -0.76, -1.08], "N155": [0.07, 2.66, 0.5], "Ga131": [-1.64, 2.45, -0.56], "Ga154": [3.11, -0.02, -0.02], "Ga137": [1.58, 2.59, -0.84], "Si169": [0.56, 2.29, 2.18], "Ga118": [1.58, -0.01, -2.82], "O258": [-0.28, 1.17, 3.0], "Ga133": [1.57, -2.67, -0.99], "Ga117": [-1.62, 0.06, -2.91], "N151": [-0.01, -3.36, -0.19], "Ga129": [-1.59, -2.83, -1.01], "O232": [2.94, -0.91, 1.52], "O266": [-2.87, -1.08, 1.63], "O221": [2.1, 1.75, 2.27], "N120": [1.55, 1.92, -2.66], "N156": [3.21, 1.9, -0.04], "N103": [-0.02, -0.66, -3.68], "N148": [-3.38, 1.93, 0.4], "Ga147": [-3.91, 0.1, 0.8], "N152": [3.09, -3.25, 0.13], "N116": [1.58, -3.24, -2.8], "Ga149": [-0.01, 4.71, -0.02], "N136": [4.75, -0.64, -0.85], "N104": [3.19, -0.64, -3.68], "N142": [-4.86, -0.6, -0.77], "O227": [-5.66, -0.19, 1.88]}}, "higher_forms_without_the_electronic_search": {"r²SCAN": [{"eV_higher": 0.32, "net_spin_moment_mu_B": 1, "new_bonds_angstrom": {"Ga118–O260": 1.88, "N130–N135": 1.09, "Ga133–O260": 1.91, "Ga147–O227": 2.09, "Ga149–N155": 2.07, "Ga154–O260": 1.89, "H161–Si172": 1.58}, "broken_bonds_angstrom": {"Ga117–N130": 3.24, "Ga118–N135": 4.35, "Ga129–N130": 3.17, "N130–Ga147": 3.26, "Ga133–N135": 3.47, "N135–Ga154": 3.49, "Ga149–N151": 2.52, "Si172–O260": 4.14}}, {"eV_higher": 0.45, "net_spin_moment_mu_B": 1, "new_bonds_angstrom": {"Ga118–O260": 1.91, "Ga129–N135": 2.06, "N130–N135": 1.16, "Ga133–O260": 1.93, "Ga147–O227": 2.08, "Ga149–N155": 2.17, "Ga154–O260": 1.91, "H161–Si172": 1.53}, "broken_bonds_angstrom": {"Ga118–N135": 3.89, "Ga129–N130": 2.89, "N130–Ga147": 3.08, "Ga133–N135": 3.32, "N135–Ga154": 4.44, "Ga149–H161": 1.96, "Si172–O260": 4.18}}, {"eV_higher": 0.56, "net_spin_moment_mu_B": 1, "new_bonds_angstrom": {"Ga118–O260": 1.89, "N130–N135": 1.18, "Ga133–O260": 1.91, "Ga149–N155": 2.12, "Ga154–O260": 1.9, "H161–Si172": 1.57}, "broken_bonds_angstrom": {"Ga117–N130": 2.6, "Ga118–N135": 3.24, "Ga133–N135": 3.68, "N135–Ga154": 4.13, "Ga149–N151": 2.38, "Si172–O260": 4.16}}, {"eV_higher": 3.91, "net_spin_moment_mu_B": 1, "new_bonds_angstrom": {"N130–N135": 1.24, "N135–O260": 1.34, "Ga147–O227": 2.16, "Ga149–N155": 2.21}, "broken_bonds_angstrom": {"Ga118–N135": 3.47, "N130–Ga147": 3.13, "Ga133–N135": 3.91, "N135–Ga154": 3.86, "Ga149–N151": 2.44}}, {"eV_higher": 4.15, "net_spin_moment_mu_B": 1, "new_bonds_angstrom": {"Ga118–Ga154": 2.81, "N130–N135": 1.24, "N135–O260": 1.35, "Ga147–O227": 2.14}, "broken_bonds_angstrom": {"Ga118–N135": 3.43, "N130–Ga147": 3.17, "Ga133–N135": 3.49, "N135–Ga154": 3.74}}, {"eV_higher": 4.55, "net_spin_moment_mu_B": 1, "new_bonds_angstrom": {"N104–N135": 1.66, "N130–O260": 1.51}, "broken_bonds_angstrom": {"Ga93–N104": 2.92}}]}}, {"charge": "+1", "formation_energy_eV": {"HSE06": 2.79, "HISS": 2.75, "r²SCAN": 3.53}, "in_HSE06": {"net_spin_moment_mu_B": 0, "atoms": [{"atom": "O260", "bonds_angstrom": {"Ga118": 1.885, "Ga154": 1.906, "Ga133": 1.914}, "bond_angles_degrees": [114.4, 115.3, 116.3], "iao_charge": -0.76, "iao_charge_in_the_clean_stack": -0.86}, {"atom": "N135", "bonds_angstrom": {"N130": 1.224, "Ga147": 2.01, "Ga131": 2.119}, "bond_angles_degrees": [99.1, 114.4, 127.1], "iao_charge": -0.23, "iao_charge_in_the_clean_stack": -0.88}, {"atom": "N130", "bonds_angstrom": {"N135": 1.224, "Ga117": 1.955, "Ga129": 2.015}, "bond_angles_degrees": [111.8, 116.6, 129.8], "iao_charge": -0.24, "iao_charge_in_the_clean_stack": -0.87}, {"atom": "N155", "bonds_angstrom": {"Si169": 1.783, "Ga137": 2.026, "Ga149": 2.057, "Ga131": 2.081}, "bond_angles_degrees": [83.9, 87.6, 104.6, 115.1, 115.4, 135.2], "iao_charge": -0.93, "iao_charge_in_the_clean_stack": -0.88}, {"atom": "Ga118", "bonds_angstrom": {"O260": 1.885, "N104": 1.928, "N103": 1.929, "N120": 1.938}, "bond_angles_degrees": [102.2, 107.9, 110.9, 111.3, 111.7, 112.5], "iao_charge": 0.93, "iao_charge_in_the_clean_stack": 0.85}, {"atom": "Ga147", "bonds_angstrom": {"O266": 1.781, "N148": 1.932, "N142": 1.968, "N135": 2.01}, "bond_angles_degrees": [81.7, 99.8, 106.8, 107.1, 111.9, 138.4], "iao_charge": 1.0, "iao_charge_in_the_clean_stack": 0.96}, {"atom": "Ga133", "bonds_angstrom": {"N151": 1.88, "N116": 1.905, "O260": 1.914, "N152": 1.98}, "bond_angles_degrees": [104.9, 105.0, 108.6, 109.1, 114.5, 114.8], "iao_charge": 0.94, "iao_charge_in_the_clean_stack": 0.85}, {"atom": "Ga154", "bonds_angstrom": {"O232": 1.795, "O260": 1.906, "N156": 1.93, "N136": 1.931}, "bond_angles_degrees": [100.7, 105.2, 106.2, 109.5, 112.9, 121.4], "iao_charge": 1.03, "iao_charge_in_the_clean_stack": 0.96}], "distances_across_the_defect_angstrom": {"N135–N130": 1.22, "N135–N155": 3.13, "O260–N130": 3.29, "O260–N135": 3.69, "N130–N155": 4.02, "O260–N155": 4.06}, "new_bonds_angstrom": {"Ga118–O260": 1.89, "N130–N135": 1.22, "Ga131–N135": 2.12, "Ga133–O260": 1.91, "N135–Ga147": 2.01, "Ga149–N155": 2.06, "Ga154–O260": 1.91, "H161–Si172": 1.59}, "broken_bonds_angstrom": {"Ga118–N135": 4.19, "N130–Ga147": 2.75, "Ga133–N135": 4.38, "N135–Ga154": 4.9, "Ga149–N151": 2.6, "Si172–O260": 4.18}, "largest_move_of_a_host_atom_angstrom": {"within 5 Å": 3.47, "beyond": 0.5}, "localised_orbitals": [{"eV": 0.31, "spin": "both", "filling": 1.0, "share_on_the_near_atoms": 0.76, "largest_shares": {"N135": 0.33, "N130": 0.23}}, {"eV": 2.77, "spin": "both", "filling": 0.0, "share_on_the_near_atoms": 0.89, "largest_shares": {"N135": 0.4, "N130": 0.37}}], "included_correction_for_periodic_images_eV": 0.13, "near_atoms_angstrom": {"N135": [-1.71, 0.2, -0.33], "N130": [-1.51, -0.67, -1.17], "O260": [1.78, -0.72, -1.11], "N155": [0.11, 2.6, 0.52], "Ga131": [-1.61, 2.3, -0.61], "Ga137": [1.62, 2.58, -0.84], "Ga154": [3.18, -0.02, -0.02], "N151": [-0.04, -3.19, -0.21], "Si169": [0.6, 2.25, 2.2], "Ga133": [1.57, -2.62, -1.0], "O258": [-0.21, 1.13, 3.05], "Ga118": [1.63, 0.0, -2.85], "Ga129": [-1.63, -2.67, -1.02], "Ga117": [-1.5, 0.07, -2.98], "O232": [2.9, -0.93, 1.5], "Ga147": [-3.49, 0.08, 0.58], "O221": [2.15, 1.75, 2.3], "N120": [1.58, 1.93, -2.68], "N156": [3.25, 1.91, -0.04], "O266": [-3.12, -1.15, 1.81], "N103": [0.07, -0.66, -3.77], "N148": [-3.41, 2.0, 0.39], "N152": [3.09, -3.24, 0.11], "N116": [1.61, -3.23, -2.81], "Ga149": [-0.02, 4.59, 0.03], "N142": [-4.77, -0.59, -0.76], "N136": [4.82, -0.62, -0.84], "N104": [3.25, -0.62, -3.69]}}, "higher_forms_without_the_electronic_search": {"r²SCAN": [{"eV_higher": 0.08, "net_spin_moment_mu_B": 0, "new_bonds_angstrom": {"Ga118–O260": 1.9, "Ga131–N135": 1.94, "Ga133–O260": 1.89, "N135–N155": 1.24, "Ga154–O260": 1.92, "H161–Si172": 1.58}, "broken_bonds_angstrom": {"Ga118–N135": 4.6, "Ga131–N155": 2.87, "Ga133–N135": 5.39, "N135–Ga154": 4.49, "Si172–O260": 4.14}}, {"eV_higher": 0.09, "net_spin_moment_mu_B": 2, "new_bonds_angstrom": {"Ga118–O260": 1.9, "N130–N135": 1.27, "Ga133–O260": 1.91, "N135–Ga147": 2.0, "Ga149–N155": 2.19, "Ga154–O260": 1.91, "H161–Si172": 1.55}, "broken_bonds_angstrom": {"Ga118–N135": 4.06, "N130–Ga147": 2.73, "Ga133–N135": 4.14, "N135–Ga154": 4.71, "Si172–O260": 4.15}}, {"eV_higher": 2.32, "net_spin_moment_mu_B": 2, "new_bonds_angstrom": {"N130–O260": 1.51}}, {"eV_higher": 2.92, "net_spin_moment_mu_B": 0, "new_bonds_angstrom": {"N130–O260": 1.48}}, {"eV_higher": 3.14, "net_spin_moment_mu_B": 0, "new_bonds_angstrom": {"N135–O260": 1.46}}, {"eV_higher": 3.42, "net_spin_moment_mu_B": 0, "new_bonds_angstrom": {"N104–N135": 1.67, "N130–O260": 1.5}, "broken_bonds_angstrom": {"Ga93–N104": 2.88}}]}}, {"charge": "0", "formation_energy_eV": {"HSE06": 4.88, "HISS": 5.18, "r²SCAN": 5.03}, "in_HSE06": {"net_spin_moment_mu_B": 1, "atoms": [{"atom": "O260", "bonds_angstrom": {"Ga118": 1.884, "Ga154": 1.905, "Ga133": 1.914}, "bond_angles_degrees": [115.5, 116.3, 116.5], "iao_charge": -0.75, "iao_charge_in_the_clean_stack": -0.86}, {"atom": "N135", "bonds_angstrom": {"N130": 1.329, "Ga147": 1.893, "Ga131": 2.022}, "bond_angles_degrees": [98.6, 113.0, 126.5], "iao_charge": -0.45, "iao_charge_in_the_clean_stack": -0.88}, {"atom": "N130", "bonds_angstrom": {"N135": 1.329, "Ga117": 1.882, "Ga129": 1.913}, "bond_angles_degrees": [109.1, 118.0, 128.3], "iao_charge": -0.45, "iao_charge_in_the_clean_stack": -0.87}, {"atom": "N155", "bonds_angstrom": {"Si169": 1.769, "Ga137": 2.009, "Ga131": 2.097, "Ga149": 2.098}, "bond_angles_degrees": [84.5, 89.8, 103.3, 115.5, 118.4, 132.9], "iao_charge": -0.94, "iao_charge_in_the_clean_stack": -0.88}, {"atom": "Ga118", "bonds_angstrom": {"O260": 1.884, "N103": 1.927, "N104": 1.942, "N120": 1.943}, "bond_angles_degrees": [101.0, 108.7, 110.3, 111.1, 111.5, 113.8], "iao_charge": 0.93, "iao_charge_in_the_clean_stack": 0.85}, {"atom": "Ga147", "bonds_angstrom": {"O266": 1.8, "N135": 1.893, "N148": 1.941, "N142": 1.988}, "bond_angles_degrees": [86.6, 105.5, 106.6, 107.3, 115.0, 134.8], "iao_charge": 0.99, "iao_charge_in_the_clean_stack": 0.96}, {"atom": "Ga133", "bonds_angstrom": {"N151": 1.898, "N116": 1.91, "O260": 1.914, "N152": 1.985}, "bond_angles_degrees": [102.9, 103.9, 107.2, 108.1, 114.4, 120.6], "iao_charge": 0.94, "iao_charge_in_the_clean_stack": 0.85}, {"atom": "Ga154", "bonds_angstrom": {"O232": 1.795, "O260": 1.905, "N136": 1.929, "N156": 1.931}, "bond_angles_degrees": [101.2, 104.8, 106.6, 108.8, 113.8, 120.6], "iao_charge": 1.03, "iao_charge_in_the_clean_stack": 0.96}], "distances_across_the_defect_angstrom": {"N135–N130": 1.33, "N135–N155": 3.13, "O260–N130": 3.2, "O260–N135": 3.67, "N130–N155": 4.09, "O260–N155": 4.15}, "new_bonds_angstrom": {"Ga118–O260": 1.88, "N130–N135": 1.33, "Ga131–N135": 2.02, "Ga133–O260": 1.91, "N135–Ga147": 1.89, "Ga149–N155": 2.1, "Ga154–O260": 1.9, "H161–Si172": 1.56}, "broken_bonds_angstrom": {"Ga118–N135": 4.12, "N130–Ga147": 2.71, "Ga133–N135": 4.34, "N135–Ga154": 4.84, "Si172–O260": 4.19}, "largest_move_of_a_host_atom_angstrom": {"within 5 Å": 3.4, "beyond": 0.53}, "hirshfeld_spins": {"N135": 0.44, "N130": 0.36}, "hyperfine_couplings_MHz": [{"atom": "Ga147", "isotope": "Ga-69", "isotropic": 134.5, "principal_values": [115.5, 118.4, 169.5]}, {"atom": "Ga117", "isotope": "Ga-69", "isotropic": 74.6, "principal_values": [65.0, 65.7, 93.1]}, {"atom": "N135", "isotope": "N-14", "isotropic": 31.3, "principal_values": [5.1, 7.1, 81.7]}, {"atom": "Ga129", "isotope": "Ga-69", "isotropic": -62.3, "principal_values": [-68.2, -63.8, -55.0]}], "localised_orbitals": [{"eV": 0.92, "spin": "up", "filling": 1.0, "share_on_the_near_atoms": 0.77, "largest_shares": {"N135": 0.35, "N130": 0.21}}, {"eV": 1.22, "spin": "down", "filling": 1.0, "share_on_the_near_atoms": 0.78, "largest_shares": {"N135": 0.34, "N130": 0.23}}, {"eV": 1.49, "spin": "up", "filling": 1.0, "share_on_the_near_atoms": 0.88, "largest_shares": {"N130": 0.38, "N135": 0.38}}, {"eV": 4.32, "spin": "down", "filling": 0.0, "share_on_the_near_atoms": 0.82, "largest_shares": {"N135": 0.36, "N130": 0.3}}], "included_correction_for_periodic_images_eV": 0.0, "near_atoms_angstrom": {"N135": [-1.63, 0.21, -0.29], "N130": [-1.38, -0.73, -1.19], "O260": [1.82, -0.76, -1.11], "N155": [0.14, 2.65, 0.54], "Ga131": [-1.57, 2.21, -0.58], "Ga137": [1.61, 2.58, -0.82], "Ga154": [3.2, -0.03, -0.03], "Ga129": [-1.58, -2.63, -1.02], "Si169": [0.62, 2.28, 2.2], "Ga133": [1.56, -2.65, -1.0], "Ga118": [1.61, -0.02, -2.83], "Ga117": [-1.51, 0.02, -2.91], "O258": [-0.19, 1.16, 3.07], "N151": [-0.02, -3.37, -0.22], "Ga147": [-3.36, 0.08, 0.46], "O232": [2.97, -0.93, 1.5], "O221": [2.17, 1.76, 2.31], "N120": [1.59, 1.92, -2.67], "N156": [3.26, 1.9, -0.04], "N103": [0.07, -0.67, -3.78], "O266": [-3.27, -1.14, 1.78], "N148": [-3.41, 2.02, 0.39], "N152": [3.11, -3.24, 0.1], "N116": [1.61, -3.24, -2.81], "Ga149": [-0.02, 4.67, -0.03], "N142": [-4.76, -0.59, -0.79], "N104": [3.24, -0.62, -3.69], "N136": [4.84, -0.62, -0.86]}}, "higher_forms_without_the_electronic_search": {"r²SCAN": [{"eV_higher": 0.33, "net_spin_moment_mu_B": 1, "new_bonds_angstrom": {"Ga118–O260": 1.87, "N130–N135": 1.42, "Ga131–N135": 2.04, "Ga133–O260": 1.9, "Ga149–N155": 2.03, "Ga154–O260": 1.89, "H161–Si172": 1.57}, "broken_bonds_angstrom": {"Ga118–N135": 3.46, "Ga133–N135": 3.85, "N135–Ga154": 4.06, "Ga149–N151": 2.49, "Si172–O260": 4.15}}, {"eV_higher": 0.38, "net_spin_moment_mu_B": 1, "new_bonds_angstrom": {"Ga118–O260": 1.88, "Ga129–N135": 1.93, "N130–Ga131": 2.04, "N130–N135": 1.34, "Ga133–O260": 1.91, "N135–Ga147": 1.91, "Ga149–N155": 2.1, "Ga154–O260": 1.9, "H161–Si172": 1.57}, "broken_bonds_angstrom": {"Ga118–N135": 4.21, "Ga129–N130": 2.89, "N130–Ga147": 2.68, "Ga133–N135": 3.88, "N135–Ga154": 5.06, "Ga149–N151": 2.4, "Si172–O260": 4.17}}, {"eV_higher": 0.86, "net_spin_moment_mu_B": 1, "new_bonds_angstrom": {"Ga117–Ga129": 2.69, "Ga117–Ga147": 2.81, "Ga118–O260": 1.88, "N130–N135": 1.1, "Ga133–O260": 1.91, "Ga149–N155": 2.19, "Ga154–O260": 1.91, "H161–Si172": 1.56}, "broken_bonds_angstrom": {"Ga117–N130": 3.42, "Ga118–N135": 3.95, "Ga129–N130": 2.93, "N130–Ga147": 2.79, "Ga133–N135": 3.52, "N135–Ga154": 2.97, "Si172–O260": 4.13}}, {"eV_higher": 1.13, "net_spin_moment_mu_B": 1, "new_bonds_angstrom": {"N135–O260": 1.5}}, {"eV_higher": 2.35, "net_spin_moment_mu_B": 1, "new_bonds_angstrom": {"Ga118–Ga154": 2.84, "N130–N135": 1.39, "N135–O260": 1.38}, "broken_bonds_angstrom": {"Ga118–N135": 3.01, "Ga133–N135": 3.16, "N135–Ga154": 3.64}}, {"eV_higher": 2.44, "net_spin_moment_mu_B": 1, "new_bonds_angstrom": {"Ga154–O221": 2.17, "Ga154–O260": 1.93}, "broken_bonds_angstrom": {"N136–Ga154": 3.2}}]}}, {"charge": "−1", "formation_energy_eV": {"HSE06": 7.51, "HISS": 8.21, "r²SCAN": 7.04}, "in_HSE06": {"net_spin_moment_mu_B": 0, "atoms": [{"atom": "O260", "bonds_angstrom": {"N130": 1.471, "Si172": 1.691}, "bond_angles_degrees": [115.8], "iao_charge": -0.54, "iao_charge_in_the_clean_stack": -0.86}, {"atom": "N135", "bonds_angstrom": {"Ga118": 1.83, "Ga154": 1.847, "Ga133": 1.849}, "bond_angles_degrees": [112.3, 113.6, 117.9], "iao_charge": -0.94, "iao_charge_in_the_clean_stack": -0.88}, {"atom": "N130", "bonds_angstrom": {"O260": 1.471, "Ga147": 1.967, "Ga129": 1.969, "Ga117": 2.008}, "bond_angles_degrees": [98.3, 102.3, 103.8, 110.4, 117.6, 125.2], "iao_charge": -0.49, "iao_charge_in_the_clean_stack": -0.87}, {"atom": "N155", "bonds_angstrom": {"Si169": 1.728, "Ga131": 1.931, "Ga137": 1.936}, "bond_angles_degrees": [104.1, 115.2, 139.8], "iao_charge": -0.97, "iao_charge_in_the_clean_stack": -0.88}], "distances_across_the_defect_angstrom": {"O260–N130": 1.47, "O260–N135": 2.89, "O260–N155": 3.08, "N135–N130": 3.52, "N135–N155": 3.78, "N130–N155": 3.81}, "new_bonds_angstrom": {"N130–O260": 1.47}, "largest_move_of_a_host_atom_angstrom": {"within 5 Å": 1.39, "beyond": 0.6}, "localised_orbitals": [{"eV": 0.59, "spin": "both", "filling": 1.0, "share_on_the_near_atoms": 0.68, "largest_shares": {"N155": 0.5, "H161": 0.1}}, {"eV": 1.22, "spin": "both", "filling": 1.0, "share_on_the_near_atoms": 0.77, "largest_shares": {"N135": 0.59}}], "included_correction_for_periodic_images_eV": 0.12, "near_atoms_angstrom": {"O260": [-0.72, -0.63, 0.31], "N130": [-1.69, -0.77, -0.79], "N135": [1.82, -0.69, -1.05], "Si172": [-0.22, -2.07, 1.04], "N155": [0.14, 2.31, 0.5], "Ga117": [-1.49, 0.03, -2.62], "Ga131": [-1.46, 2.6, -0.53], "Si169": [0.64, 2.12, 2.15], "Ga137": [1.58, 2.63, -0.76], "N151": [-0.03, -3.15, -0.28], "Ga118": [1.64, 0.03, -2.73], "Ga133": [1.63, -2.53, -1.06], "Ga154": [3.22, 0.03, -0.08], "O258": [-0.09, 0.97, 3.09], "Ga147": [-3.26, -0.02, 0.12], "Ga129": [-1.68, -2.71, -1.12], "O221": [2.23, 1.72, 2.28], "O232": [3.49, -0.87, 1.48]}}, "change of HSE06's formation energy in a cell of twice the area, eV": -0.1, "higher_forms_without_the_electronic_search": {"r²SCAN": [{"eV_higher": 0.29, "net_spin_moment_mu_B": 0, "new_bonds_angstrom": {"N135–O260": 1.5}}, {"eV_higher": 0.62, "net_spin_moment_mu_B": 0, "new_bonds_angstrom": {"N130–O260": 1.49, "Ga131–O260": 1.97, "Ga149–N155": 2.12, "H161–Si172": 1.54}, "broken_bonds_angstrom": {"Ga149–H161": 1.96, "Si172–O260": 4.26}}, {"eV_higher": 0.77, "net_spin_moment_mu_B": 2}, {"eV_higher": 1.26, "net_spin_moment_mu_B": 0, "new_bonds_angstrom": {"Ga118–O260": 1.87, "N130–N135": 1.56, "Ga131–N135": 1.91, "Ga133–O260": 1.88, "Ga149–N155": 2.0, "Ga154–O260": 1.88, "H161–Si172": 1.56}, "broken_bonds_angstrom": {"Ga118–N135": 3.25, "Ga133–N135": 3.86, "N135–Ga154": 3.96, "Ga149–N151": 2.47, "Si172–O260": 4.15}}, {"eV_higher": 1.78, "net_spin_moment_mu_B": 0, "new_bonds_angstrom": {"Ga154–O221": 2.26, "Ga154–O260": 1.92}, "broken_bonds_angstrom": {"N136–Ga154": 3.04}}]}}, {"charge": "−2", "formation_energy_eV": {"HSE06": 10.86, "HISS": 12.08, "r²SCAN": 9.53}, "in_HSE06": {"net_spin_moment_mu_B": 1, "atoms": [{"atom": "O260", "bonds_angstrom": {"Si172": 1.59}, "iao_charge": -0.82, "iao_charge_in_the_clean_stack": -0.86}, {"atom": "N135", "bonds_angstrom": {"Ga118": 1.826, "Ga154": 1.847, "Ga133": 1.848}, "bond_angles_degrees": [113.2, 114.9, 116.6], "iao_charge": -0.93, "iao_charge_in_the_clean_stack": -0.88}, {"atom": "N130", "bonds_angstrom": {"Ga117": 1.862, "Ga129": 1.883, "Ga147": 1.885}, "bond_angles_degrees": [115.4, 116.5, 124.0], "iao_charge": -0.69, "iao_charge_in_the_clean_stack": -0.87}, {"atom": "N155", "bonds_angstrom": {"Si169": 1.725, "Ga137": 1.93, "Ga131": 1.932}, "bond_angles_degrees": [103.6, 115.5, 140.0], "iao_charge": -0.97, "iao_charge_in_the_clean_stack": -0.88}], "distances_across_the_defect_angstrom": {"O260–N130": 2.28, "O260–N155": 3.15, "O260–N135": 3.19, "N135–N130": 3.72, "N135–N155": 3.74, "N130–N155": 4.06}, "largest_move_of_a_host_atom_angstrom": {"within 5 Å": 0.99, "beyond": 0.43}, "hirshfeld_spins": {"N130": 0.56, "O260": 0.29}, "hyperfine_couplings_MHz": [{"atom": "O260", "isotope": "O-17", "isotropic": -82.2, "principal_values": [-182.1, -32.7, -31.9]}, {"atom": "N130", "isotope": "N-14", "isotropic": 52.1, "principal_values": [20.3, 20.5, 115.6]}, {"atom": "Ga129", "isotope": "Ga-69", "isotropic": -68.6, "principal_values": [-72.5, -69.5, -63.6]}, {"atom": "Ga117", "isotope": "Ga-69", "isotropic": -61.7, "principal_values": [-68.5, -67.4, -49.2]}], "localised_orbitals": [{"eV": 1.21, "spin": "up", "filling": 1.0, "share_on_the_near_atoms": 0.72, "largest_shares": {"N155": 0.31, "O260": 0.16, "N130": 0.14, "H161": 0.09}}, {"eV": 1.25, "spin": "down", "filling": 1.0, "share_on_the_near_atoms": 0.71, "largest_shares": {"N155": 0.31, "O260": 0.21, "H161": 0.11, "N151": 0.06}}, {"eV": 1.73, "spin": "up", "filling": 1.0, "share_on_the_near_atoms": 0.77, "largest_shares": {"N135": 0.6}}, {"eV": 1.76, "spin": "down", "filling": 1.0, "share_on_the_near_atoms": 0.78, "largest_shares": {"N135": 0.58}}, {"eV": 4.26, "spin": "down", "filling": 0.0, "share_on_the_near_atoms": 0.81, "largest_shares": {"N130": 0.46, "O260": 0.24}}], "included_correction_for_periodic_images_eV": 0.49, "near_atoms_angstrom": {"O260": [-0.78, -0.69, 0.84], "N135": [1.79, -0.69, -1.05], "N155": [0.15, 2.29, 0.51], "N130": [-1.93, -0.79, -1.13], "Si172": [-0.27, -2.15, 1.22], "Ga131": [-1.45, 2.57, -0.53], "Si169": [0.65, 2.1, 2.15], "Ga147": [-3.11, -0.09, 0.17], "Ga133": [1.58, -2.52, -1.01], "Ga137": [1.58, 2.62, -0.75], "N151": [-0.05, -3.15, -0.22], "Ga117": [-1.56, 0.04, -2.75], "Ga118": [1.61, 0.02, -2.72], "Ga154": [3.19, 0.0, -0.06], "O258": [-0.07, 0.99, 3.14], "Ga129": [-1.65, -2.65, -1.09], "O221": [2.24, 1.71, 2.29], "O232": [3.36, -0.91, 1.51]}}, "change of HSE06's formation energy in a cell of twice the area, eV": -0.18, "higher_forms_without_the_electronic_search": {"r²SCAN": [{"eV_higher": 0.24, "net_spin_moment_mu_B": 1}, {"eV_higher": 0.41, "net_spin_moment_mu_B": 1, "new_bonds_angstrom": {"Ga154–O260": 1.94}, "broken_bonds_angstrom": {"N136–Ga154": 2.93}}]}}, {"charge": "−3", "formation_energy_eV": {"HSE06": 14.0, "HISS": 15.63, "r²SCAN": 12.14}, "in_HSE06": {"net_spin_moment_mu_B": 0, "atoms": [{"atom": "O260", "bonds_angstrom": {"Si172": 1.585, "Ga147": 1.92}, "bond_angles_degrees": [124.7], "iao_charge": -0.89, "iao_charge_in_the_clean_stack": -0.86}, {"atom": "N135", "bonds_angstrom": {"Ga118": 1.826, "Ga133": 1.849, "Ga154": 1.851}, "bond_angles_degrees": [112.5, 114.7, 114.7], "iao_charge": -0.94, "iao_charge_in_the_clean_stack": -0.88}, {"atom": "N130", "bonds_angstrom": {"Ga117": 1.796, "Ga129": 1.828, "Ga147": 1.838}, "bond_angles_degrees": [111.6, 116.7, 129.9], "iao_charge": -0.96, "iao_charge_in_the_clean_stack": -0.87}, {"atom": "N155", "bonds_angstrom": {"Si169": 1.723, "Ga137": 1.932, "Ga131": 1.951}, "bond_angles_degrees": [102.1, 115.4, 141.2], "iao_charge": -0.98, "iao_charge_in_the_clean_stack": -0.88}, {"atom": "N142", "bonds_angstrom": {"Ga126": 1.858, "Ga141": 1.859, "Ga159": 1.862}, "bond_angles_degrees": [109.8, 114.5, 120.2], "iao_charge": -0.93, "iao_charge_in_the_clean_stack": -0.88}, {"atom": "Ga147", "bonds_angstrom": {"N130": 1.838, "O266": 1.851, "O260": 1.92, "N148": 2.041}, "bond_angles_degrees": [93.6, 93.7, 111.4, 114.2, 115.6, 126.3], "iao_charge": 1.03, "iao_charge_in_the_clean_stack": 0.96}], "distances_across_the_defect_angstrom": {"O260–N130": 2.74, "O260–N155": 3.19, "O260–N135": 3.34, "N135–N155": 3.68, "N135–N130": 3.77, "N130–N155": 4.18}, "new_bonds_angstrom": {"Ga147–O260": 1.92}, "broken_bonds_angstrom": {"N142–Ga147": 2.96}, "largest_move_of_a_host_atom_angstrom": {"within 5 Å": 0.86, "beyond": 0.37}, "localised_orbitals": [{"eV": 1.48, "spin": "both", "filling": 1.0, "share_on_the_near_atoms": 0.64, "largest_shares": {"N155": 0.4, "H161": 0.14, "O260": 0.08}}, {"eV": 1.75, "spin": "both", "filling": 1.0, "share_on_the_near_atoms": 0.38, "largest_shares": {"N142": 0.35, "N135": 0.12, "N130": 0.11, "O260": 0.07}}, {"eV": 2.13, "spin": "both", "filling": 1.0, "share_on_the_near_atoms": 0.74, "largest_shares": {"N135": 0.44, "N130": 0.12}}, {"eV": 2.77, "spin": "both", "filling": 1.0, "share_on_the_near_atoms": 0.6, "largest_shares": {"N130": 0.43, "N142": 0.23}}], "included_correction_for_periodic_images_eV": 1.02, "near_atoms_angstrom": {"O260": [-0.74, -0.69, 1.21], "N135": [1.72, -0.67, -1.03], "N155": [0.17, 2.29, 0.52], "Ga147": [-2.41, -0.11, 0.45], "N130": [-2.04, -0.81, -1.2], "Si172": [-0.29, -2.21, 1.33], "Ga131": [-1.43, 2.59, -0.55], "Si169": [0.68, 2.13, 2.16], "Ga133": [1.55, -2.51, -1.0], "N151": [-0.08, -3.11, -0.18], "Ga118": [1.58, 0.01, -2.72], "Ga154": [3.15, -0.01, -0.05], "Ga137": [1.59, 2.62, -0.75], "Ga117": [-1.62, 0.01, -2.74], "Ga129": [-1.67, -2.6, -1.11], "O258": [-0.06, 1.07, 3.18], "N148": [-3.06, 1.82, 0.31], "O221": [2.26, 1.74, 2.32], "O232": [3.25, -0.92, 1.53], "O266": [-3.43, -1.18, 1.57], "N142": [-4.96, -0.68, -0.94], "Ga126": [-4.74, -0.07, -2.68], "Ga141": [-4.76, -2.52, -0.89], "Ga159": [-6.34, -0.02, 0.12]}}, "change of HSE06's formation energy in a cell of twice the area, eV": -0.3, "higher_forms_without_the_electronic_search": {"r²SCAN": [{"eV_higher": 0.34, "net_spin_moment_mu_B": 0}, {"eV_higher": 0.42, "net_spin_moment_mu_B": 0, "new_bonds_angstrom": {"Ga154–O260": 1.96}, "broken_bonds_angstrom": {"N136–Ga154": 3.02}}]}}], "to_add_to_HSE06's_formation_energies_eV": {"with Ga from GaN that is in equilibrium with the element N": -1.12}, "charges_tried_and_not_held": {"r²SCAN": {"+4": "a hole lay in the stack's own filled states, wholly or in part"}}, "agreement_of_the_functionals": {"formation_energies_of_one_sign": "6 of 7"}, "run_times": ["r²SCAN relaxation in our DFT code (269 atoms): 61 s on 16 vCPUs (AMD EPYC).", "search of the defect's forms with the learned potential PET-MAD, 2 runs (268 atoms): 299 to 334 s each on 16 vCPUs (Intel Xeon).", "r²SCAN single point with a search for lower states in our DFT code (269 atoms): 144 s on 16 vCPUs (AMD EPYC).", "r²SCAN rough single points on the proposed forms in our DFT code, 4 runs (268 atoms): 137 to 231 s each on 16 vCPUs (AMD EPYC 9755, Intel Xeon 6975P-C).", "r²SCAN relaxation in our DFT code, 74 runs (268 to 269 atoms): 12 to 35 s each on one H100.", "relaxations with a learned potential, and not DFT, 14 runs (268 atoms): 8 to 24 s each on one shared H100.", "r²SCAN single point with a search for lower states in our DFT code, 7 runs (268 atoms): 13 to 37 s each on one H100.", "HSE06 relaxation in our DFT code (269 atoms): 459 s on 16 vCPUs (AMD EPYC).", "HSE06 single point with a search for lower states in our DFT code (269 atoms): 43 s on one H200.", "HSE06 relaxation in our DFT code, 15 runs (268 to 537 atoms): 17 to 113 s each on one H100.", "HSE06 single point with a search for lower states in our DFT code, 17 runs (268 atoms): 41 to 135 s each on one H100.", "HISS single point with a search for lower states in our DFT code, 7 runs (268 atoms): 58 to 112 s each on one H100.", "HISS single point with a search for lower states in our DFT code (269 atoms): 66 s on one H200.", "TASK single point with a search for lower states in our DFT code, 7 runs (268 atoms): 13 to 23 s each on one H100.", "TASK single point with a search for lower states in our DFT code (269 atoms): 142 s on 16 vCPUs (AMD EPYC).", "HSE06 relaxation in our DFT code (538 atoms): 42 s on one H200."]}